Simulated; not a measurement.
{"formula": "TiGeO4", "space_group": "P2_1/c", "property": "dielectric response", "method": {"name": "r²SCAN perturbation theory, at 0 K", "program": "dft", "known_error": "In our tests against measurements, in r²SCAN, electronic permittivities over 5, in transition metals' compounds, were typically 16% too high (12 crystals), and static ones over 40 were from 6 to 130% too high, the largest worst (8, mostly measured at room temperature)."}, "notes": ["The indices and the reflectance, at normal incidence, hold well below the gap and above the vibrations, and the polarisability is by Clausius and Mossotti's relation. A single permittivity is a mean over directions, and the single index and the reflectance follow from the mean electronic permittivity. The principal indices are listed lowest first, and the birefringence is their spread.", "Tensors have x along a and y in the plane of a and b, and a Born tensor is that of the atom at its site's listed position, with a row for each direction of the field. An element's sites are numbered in the structure's order.", "The listed frequencies are harmonic, at Γ and transverse, with each degenerate set given once. Stability away from Γ wasn't calculated.", "The remaining notes are on the crystal's structure and ground state.", "The gap in r²SCAN is typically 20 to 30% too narrow, by our tests."], "values": {"static_permittivity": 131, "electronic_permittivity": 5.56, "ionic_permittivity": 125, "refractive_index": 2.36, "principal_refractive_indices": [2.301, 2.308, 2.463], "birefringence": 0.162, "reflectance_below_the_gap": 0.164, "electronic_polarisability_Å3_per_formula_unit": 8.52, "static_permittivity_tensor": [[96.1, 0, -76.1], [0, 170, 0], [-76.1, 0, 126]], "electronic_permittivity_tensor": [[5.44, 0, 0.31], [0, 5.33, 0], [0.31, 0, 5.91]], "born_charges_e": [{"site": "Ti", "mean": 6.18, "tensor": [[5.68, 0.28, 0.09], [0.75, 6.08, 0.26], [-0.1, -0.68, 6.79]]}, {"site": "Ge", "mean": 4.62, "tensor": [[4.91, 0.9, 0.51], [0.48, 4.27, -0.74], [0.69, -0.05, 4.68]]}, {"site": "O1", "mean": -2.87, "tensor": [[-2.44, 1.01, 0.15], [1.04, -2.89, -1.07], [0.18, -1.2, -3.3]]}, {"site": "O2", "mean": -2.53, "tensor": [[-2.85, -0.96, -0.45], [-0.92, -2.29, 0.32], [-0.48, 0.21, -2.44]]}], "infrared_active_frequencies_cm-1": [67, 67, 126, 152, 191, 236, 262, 309, 315, 357, 360, 372, 446, 463, 530, 532, 544, 570, 573, 661, 675], "permittivity_that_each_adds": [45.9, 52.5, 2.64, 4.3, 0.27, 5.27, 4.94, 1.0, 0.08, 0.06, 0.83, 5.28, 0.09, 0.05, 0.41, 0.56, 0.14, 0.27, 0.3, 0.0, 0.01], "other_optical_frequencies_cm-1": [158, 322, 325, 459, 466, 468, 489, 496, 621, 684, 691, 822], "highest_polar_longitudinal_frequency_cm-1": 802}, "structure": {"cell": {"a": 5.373, "b": 4.492, "c": 5.347, "beta": 113.47}, "sites": [["Ti", "2a", 0, 0, 0], ["Ge", "2d", 0.5, 0, 0.5], ["O", "4e", 0.1603, 0.1864, 0.3554], ["O", "4e", 0.3534, 0.7023, 0.6571]], "relaxed_in": "r²SCAN", "starting_structure": "a calculated one from the Alexandria database"}, "ground_state": {"method": "r²SCAN", "program": "dft", "energy_above_hull_meV_per_atom": 46, "magnetic_order": "none"}, "notes_on_the_results": {"notes": ["Of the 125 that the ions add to the mean permittivity, 52.5 comes from the vibration at 67 cm⁻¹ (kinetic energy 67% Ti and 23% Ge) and 45.9 from that at 67 cm⁻¹ (60% Ti, 29% Ge and 11% O). The polar vibrations' mean frequency, weighted by what each adds and taken over inverse squares, is 74 cm⁻¹.", "The lowest optical vibration's kinetic energy is 60% Ti, 29% Ge and 11% O, and the highest one's 100% O.", "The structure's symmetry forbids piezoelectricity."]}, "run_times": {"this_property": ["r²SCAN DFPT Γ-point phonons, permittivity and Born charges with their ground state (12 atoms, 120 k-points, further k-points of its own for the field's response): 38 s on 16 vCPUs (AMD EPYC).", "r²SCAN DFPT Γ-point phonons with their ground state (12 atoms, 480 k-points): 62 s on 16 vCPUs (AMD EPYC).", "Together these used 27 vCPU-minutes."]}}